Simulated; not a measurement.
{"formula": "Y2MgHf", "space_group": "P4/mmm", "property": "relaxed structure and formation energy", "method": {"name": "r²SCAN", "program": "dft", "known_error": "On alloys and other crystals with few anions or none in our tests, it missed measured formation enthalpies by 0.05 eV per atom and volumes by 1.5% on average. Its competing phases and elements may have used any of our builds. Put on one zero, their energies agreed within 0.13 meV per atom in nine of ten, but about one magnetic run in fifty ended in another state."}, "notes": ["A learned potential took the relaxation's first steps, and DFT finished it. No distortion of lower symmetry was looked for, except any that an order of spins or orbitals brings, so the crystal may be unstable against one.", "The values with spin–orbit coupling rest on a further run, with no atom moved and the spins started along c. All the others leave it out.", "The hull is built from a list of measured and predicted phases of these elements, in the same method. Most of those were relaxed by a learned potential and then loosely by DFT, which in a few left the potential's cell as it was.", "In our tests the cohesive energies of 22 transition metals missed by 0.4 eV per atom on average, and a compound carries its elements' errors in proportion.", "The states at the Fermi level are averaged over about 0.1 eV.", "The formation energy is relative to hcp Y (ferromagnetic in r²SCAN, unlike the real metal; the moments lower that metal by about 40 meV per Y atom), hcp Mg and hcp Hf.", "Our list of phases has no other structure of this formula, so none was compared."], "caution": "Some of these results are doubtful; see the notes after them.", "structure": {"cell": {"a": 3.434, "c": 9.31}, "sites": [["Y", "2g", 0, 0, 0.2566], ["Mg", "1c", 0.5, 0.5, 0], ["Hf", "1d", 0.5, 0.5, 0.5]], "relaxed_in": "r²SCAN", "before_relaxation": {"source": "a calculated one from the Alexandria database", "space_group": "P4/mmm", "cell": {"a": 3.418, "c": 9.328}, "sites": [["Y", "2g", 0, 0, 0.2569], ["Mg", "1c", 0.5, 0.5, 0], ["Hf", "1d", 0.5, 0.5, 0.5]]}}, "values": {"formation_energy_eV_per_atom": 0.038, "energy_above_hull_meV_per_atom": 94, "cohesive_energy_eV_per_atom": 4.04, "band_gap_eV": 0.0, "states_at_fermi_level_per_eV_per_atom": 0.51, "unenhanced_sommerfeld_coefficient_mJ_per_K2_per_mol_of_atoms": 1.2, "density_g_per_cm3": 5.76, "volume_Å3_per_atom": 27.45, "magnetic_order": "antiferromagnetic", "kind_of_order_is_decided_in_this_method": true, "net_moment_μB_per_formula_unit": 0.0, "formation_energy_with_spin_orbit_eV_per_atom": 0.035, "band_gap_with_spin_orbit_eV": 0.0, "states_at_fermi_level_with_spin_orbit_per_eV_per_atom": 0.49, "dimensions_of_bonding": 3, "is_polar": false, "nearest_neighbours_Å": {"Y–Hf": 3.32, "Y–Mg": 3.41}, "neighbours": {"Y": "4 Hf at 3.32 Å, 4 Mg at 3.41 Å and 4 Y at 3.43 Å [cuboctahedron]", "Mg": "8 Y at 3.41 Å and 4 Mg at 3.43 Å [cuboctahedron]", "Hf": "8 Y at 3.32 Å and 4 Hf at 3.43 Å [cuboctahedron]"}, "lowest_mixture_of_other_formulas": [{"formula": "YMg", "space_group": "Pm-3m", "share_of_atoms": 0.5, "formation_energy_eV_per_atom": -0.112, "structure_is_from": "the Materials Project"}, {"formula": "Hf", "share_of_atoms": 0.25}, {"formula": "Y", "share_of_atoms": 0.25}], "energy_above_that_mixture_meV_per_atom": 94}, "notes_on_the_results": {"notes": ["DFT often gives a metal weak moments that the real one lacks, so this one's may not be real."]}, "run_times": {"relaxation_and_ground_state": ["The learned potential PET-MAD, first guess at the structure, which DFT may not use (4 atoms): 11 s on 4 vCPUs (Intel Xeon).", "r²SCAN single point, 12 runs: from 4 s (4 atoms, 288 k-points, light settings) to 42 s (8 atoms, 144 k-points, spin-polarised, light settings) on 4 vCPUs, summing to 3.0 min.", "r²SCAN single point (8 atoms, 980 k-points, spin-polarised): 21 s on 16 vCPUs (AMD EPYC).", "r²SCAN relaxation (4 atoms, 384 k-points, 4 steps): 11 s on 4 vCPUs (AMD EPYC).", "r²SCAN relaxation, 2 runs: 9 s (4 atoms, 1,960 k-points, 5 steps) and 43 s (8 atoms, 980 k-points, spin-polarised, 4 steps) on 16 vCPUs (AMD EPYC).", "r²SCAN single point with band energies (8 atoms, 980 k-points, bands at 123 k-points, spin-polarised): 23 s on 16 vCPUs (AMD EPYC).", "r²SCAN single point with density of states (8 atoms, 108 k-points, 864-point k-mesh for the density of states, spin-polarised): 11 s on 16 vCPUs (AMD EPYC).", "r²SCAN+SOC single point with density of states (8 atoms, 108 k-points, 864-point k-mesh for the density of states): 93 s on 16 vCPUs (Intel Xeon).", "Together these used 67 vCPU-minutes."]}}